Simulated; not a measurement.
{"formula": "BaIrSnGe2", "space_group": "I4mm", "property": "electric field gradients and quadrupole couplings", "method": {"name": "r²SCAN", "program": "dft", "known_error": "These runs use's own PAW data, which differ from the ground state's."}, "notes": ["The gradients are for atoms at rest. Vzz is the tensor's principal value of largest size. A coupling is the size of eQVzz/h, for the isotope's tabulated quadrupole moment Q (Stone, IAEA, INDC(NDS)-0833, 2021).", "Spin–orbit coupling is left out, which can move the gradients at and beside Ir and Sn. In our tests it moved some heavy elements' by next to nothing, and Bi's in Bi₂Se₃ by over half."], "caution": "Some of these results are doubtful; see the notes after them.", "structure": {"cell": {"a": 4.677, "c": 10.524}, "sites": [["Ba", "2a", 0, 0, 0], ["Ir", "2a", 0, 0, 0.3439], ["Sn", "2a", 0, 0, 0.5943], ["Ge", "4b", 0, 0.5, 0.2561]], "relaxed_in": "r²SCAN", "starting_structure": "a calculated one from the Open Quantum Materials Database"}, "values": {"sites": {"Ba": {"Vzz_1e21_V_per_m2": 1.33, "asymmetry": 0.0, "isotope": "137Ba", "quadrupole_coupling_size_MHz": 7.6, "highest_NQR_line_MHz": 3.8}, "Ir": {"Vzz_1e21_V_per_m2": 1.54, "asymmetry": 0.0, "Vzz_axis": "along c (towards a neighbouring Sn)", "isotope": "191Ir", "quadrupole_coupling_size_MHz": 30.3, "highest_NQR_line_MHz": 15.2}, "Sn": {"Vzz_1e21_V_per_m2": -14.5, "asymmetry": 0.0}, "Ge": {"Vzz_1e21_V_per_m2": 16.5, "asymmetry": 0.15, "isotope": "73Ge", "quadrupole_coupling_size_MHz": 78.1, "highest_NQR_line_MHz": 13.0}}}, "ground_state": {"method": "r²SCAN", "program": "dft", "energy_above_hull_meV_per_atom": 25, "magnetic_order": "none"}, "notes_on_the_results": {"notes": ["By Löwdin's projections in the DFT code, Ir's d orbitals hold 8.12 electrons, and dxy + dx²−y² − (dxz + dyz)/2 − dz² is −0.15, with z along the axis of Vzz. These counts move charge from anions to cations, so they compare only between sites with like neighbours, and to about 0.03 electron. A positive imbalance makes Vzz more positive, but uneven p orbitals, which aren't counted, often outweigh it.", "The gradient at Ir is less sure than the known error says.", "At Ba, Sn and Ge, a coarser mesh of k-points may change the gradient by up to a quarter, or by 0.04 × 10²¹ V/m² where it is small."]}, "run_times": {"this_property": ["r²SCAN single point with electric field gradients (5 atoms, 3,888 k-points): 96 s on 4 vCPUs (Intel Xeon).", "r²SCAN single point with electric field gradients on a coarser k-mesh as a check (5 atoms, 1,600 k-points): 60 s on 4 vCPUs (Intel Xeon).", "r²SCAN single point (5 atoms, 864 k-points): 24 s on 4 vCPUs (AMD EPYC).", "Together these used 12 vCPU-minutes."]}}